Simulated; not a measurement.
{"formula": "Mn12O7F17", "space_group": "P1", "property": "band gap", "method": {"name": "HSE06, without phonons or spin–orbit coupling", "program": "dft", "known_error": "In our tests on 44 magnetic insulators of 3d metals, HSE06 missed the measured gap, mostly an edge of absorption, by 0.7 eV on average, and was usually too wide."}, "notes": ["Whether the gap is direct is judged in the zone of the magnetic cell, which is twice as large as the crystal's primitive cell and folds its bands.", "HSE06 can hold up moments and open a false gap in a compound that is really a metal, as many with one d electron or a mixed valence are.", "The remaining notes are on the crystal's structure and ground state.", "r²SCAN+U can choose the wrong magnetic order, or give one to a crystal that really has none."], "structure": {"cell": {"a": 4.737, "b": 5.645, "c": 15.68, "alpha": 89.37, "beta": 89.47, "gamma": 84.47}, "sites": [["Mn", "1a", 0, 0, 0], ["Mn", "1a", 0.0083, 0.0064, 0.6654], ["Mn", "1a", 0.0205, 0.0142, 0.3274], ["Mn", "1a", 0.4704, 0.8363, 0.1587], ["Mn", "1a", 0.4914, 0.8413, 0.8196], ["Mn", "1a", 0.5034, 0.8493, 0.4838], ["Mn", "1a", 0.5091, 0.5069, 0.6623], ["Mn", "1a", 0.5036, 0.517, 0.3268], ["Mn", "1a", 0.5071, 0.5047, -0.0001], ["Mn", "1a", 0.9961, 0.3423, 0.8436], ["Mn", "1a", 0.993, 0.3087, 0.1765], ["Mn", "1a", 1.0007, 0.3478, 0.5072], ["O", "1a", 0.2163, 0.0575, 0.2244], ["O", "1a", 0.2797, 0.7701, 0.71], ["O", "1a", 0.281, 0.7744, 0.376], ["O", "1a", 0.2811, 0.7733, 0.0481], ["O", "1a", 0.7838, 0.2739, 0.6178], ["O", "1a", 0.7752, 0.2793, 0.2784], ["O", "1a", 0.7771, 0.2667, 0.9532], ["F", "1a", 0.2347, 0.2778, 0.0696], ["F", "1a", 0.2485, 0.0552, 0.5636], ["F", "1a", 0.247, 0.0513, 0.901], ["F", "1a", 0.2666, 0.2666, 0.7315], ["F", "1a", 0.276, 0.2786, 0.3969], ["F", "1a", 0.2763, 0.5468, 0.221], ["F", "1a", 0.3061, 0.5487, 0.8887], ["F", "1a", 0.3177, 0.5495, 0.552], ["F", "1a", 0.7312, 0.7737, 0.2643], ["F", "1a", 0.7427, 0.5506, 0.7643], ["F", "1a", 0.7356, 0.5331, 0.1111], ["F", "1a", 0.7507, 0.5576, 0.4281], ["F", "1a", 0.7594, 0.7595, 0.9345], ["F", "1a", 0.7677, 0.7727, 0.5973], ["F", "1a", 0.7826, 0.0344, 0.1058], ["F", "1a", 0.8153, 0.043, 0.7774], ["F", "1a", 0.8218, 0.0517, 0.4375]], "relaxed_in": "r²SCAN+U (U = 1.7 eV on Mn)", "starting_structure": "a calculated one from the Materials Project"}, "values": {"band_gap_eV": 1.19, "gap_type": "indirect", "least_direct_gap_eV": 1.34, "sizes_of_the_largest_moments_within_atomic_spheres_μB": {"Mn": 4.16}}, "ground_state": {"method": "r²SCAN+U", "program": "dft", "energy_above_hull_meV_per_atom": 52, "band_gap_eV": 0.49, "magnetic_order": "antiferromagnetic"}, "run_times": {"this_property": ["HSE06 single point with band energies (72 atoms, 9 k-points, bands at 3 k-points, spin-polarised): 1.8 min on 32 vCPUs (AMD EPYC)."]}}